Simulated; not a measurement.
{"formula": "TlGdSe2", "space_group": "R-3m", "property": "lattice thermal conductivity", "of": {"temperature_K": 600}, "method": {"name": "the phonons' Boltzmann equation with three-phonon, four-phonon and isotope scattering but none by spins, and wave-like tunnelling between branches, on forces from r²SCAN+rVV10", "program": "The DFT code, phono3py 4.13 and FourPhonon 1.3, with our own scripts for the force constants", "known_error": "In our test of r²SCAN near 300 K on 7 crystals with such strongly damped phonons, it was typically a factor of 1.4 from the measured value, and mostly too low. None of those was a metal or a magnet, or held hydrogen."}, "notes": ["The crystal is taken as perfectly ordered, and any mixing of its elements on one kind of site, as in a solid solution, would usually lower the conductivity, and greatly if their masses differ widely.", "The conductivity is a mean over directions, for the perfect lattice as it is at 0 K, whether or not that survives to this temperature.", "The force constants were fitted to the forces in 78 randomly displaced supercells, with Born charges found by perturbation theory with PBEsol, on the crystal as relaxed in that.", "The strongest bonds set the cubic forces' share, which says little of a loosely held atom.", "The carriers' medians are weighted by the heat that each mode carries, and that of the free path needn't be the product of the other two. These medians follow whichever modes still carry the heat, so more scattering can raise them.", "Branches are counted from the lowest at each wavevector.", "The phonons' mesh has 3,969 wavevectors, and a listed mode's share of the heat is that of all its equivalent wavevectors together. The modes nearest Γ also stand for the longer waves that the mesh misses, so their shares, and those of the lowest frequencies, depend on the mesh. The four-phonon rates are sampled at random, so the lifetime and share of a mode that is scattered mostly that way can be far off.", "Tunnelling between branches is in the conductivity, and is left out of the shares of the heat and of the medians.", "The heat capacity and the diffusivity too are the vibrations' alone.", "Wavevectors q are in the reciprocal axes of the conventional cell.", "The vibrations are calculated without spin–orbit coupling, which can shift them with such heavy atoms.", "The remaining notes are on the crystal's structure and ground state.", "The gap in r²SCAN+rVV10 is typically 20 to 30% too narrow, by our tests.", "r²SCAN+rVV10 can choose the wrong magnetic order, or give one to a crystal that really has none."], "caution": "Some of these results are doubtful; see the notes after them.", "values": {"conductivity_W_per_m_K": 0.74, "conductivity_by_axis_W_per_m_K": {"a": 0.83, "b": 0.83, "c": 0.57}, "isotopically_pure_conductivity_W_per_m_K": 0.75, "conductivity_in_100_nm_grains_W_per_m_K": 0.64, "conductivity_by_axis_within_one_100_nm_grain_W_per_m_K": {"a": 0.74, "b": 0.74, "c": 0.45}, "frequency_below_which_heat_is_carried_in_100_nm_grains_cm-1": {"50%": 53, "90%": 144}, "percent_of_heat_by_the_lowest_three_branches_in_100_nm_grains": 47, "lattice_thermal_diffusivity_mm2_per_s": 0.52, "isochoric_heat_capacity_MJ_per_m3_K": 1.42, "heat_carriers": {"median_free_path_nm": 3.3, "median_speed_km_per_s": 1.6, "median_lifetime_ps": 2.6, "percent_of_heat_capacity_that_carries_half_the_heat": 2.9}, "frequency_below_which_heat_is_carried_cm-1": {"50%": 37, "90%": 142}, "percent_of_heat_by_frequency_cm-1": {"0 to 20": 31, "20 to 40": 20, "40 to 60": 10, "60 to 80": 13, "80 to 100": 9, "100 to 120": 1, "120 to 140": 5, "140 to 160": 7, "over 160": 3}, "percent_of_heat_by_branch": {"1": 22, "2": 17, "3": 16, "4": 7, "5": 13, "6": 10, "7 to 12": 16}, "modes_that_carry_the_most_heat": [{"branch": 3, "at": "q = (1/21, 0, 0)", "equivalent_wavevectors": 6, "frequency_cm-1": 14, "speed_km_per_s": 3.3, "lifetime_ps": 26, "percent_of_heat": 4.0}, {"branch": 1, "at": "q = (0, 1/21, 1/3)", "equivalent_wavevectors": 6, "frequency_cm-1": 11, "speed_km_per_s": 1.8, "lifetime_ps": 68, "percent_of_heat": 2.9}, {"branch": 2, "at": "q = (1/21, 0, 1/3)", "equivalent_wavevectors": 6, "frequency_cm-1": 11, "speed_km_per_s": 1.9, "lifetime_ps": 55, "percent_of_heat": 2.6}, {"branch": 3, "at": "q = (0, 0, 1/3)", "equivalent_wavevectors": 2, "frequency_cm-1": 15, "speed_km_per_s": 3.1, "lifetime_ps": 44, "percent_of_heat": 2.6}, {"branch": 2, "at": "q = (1/21, 1/21, 1/3)", "equivalent_wavevectors": 12, "frequency_cm-1": 16, "speed_km_per_s": 2.0, "lifetime_ps": 21, "percent_of_heat": 1.9}, {"branch": 2, "at": "q = (1/21, 0, 0)", "equivalent_wavevectors": 6, "frequency_cm-1": 8, "speed_km_per_s": 2.1, "lifetime_ps": 29, "percent_of_heat": 1.7}, {"branch": 3, "at": "q = (0, 1/21, 1/3)", "equivalent_wavevectors": 6, "frequency_cm-1": 20, "speed_km_per_s": 3.0, "lifetime_ps": 14, "percent_of_heat": 1.6}, {"branch": 1, "at": "q = (1/21, 1/21, 1/3)", "equivalent_wavevectors": 12, "frequency_cm-1": 15, "speed_km_per_s": 1.7, "lifetime_ps": 22, "percent_of_heat": 1.4}], "heat_capacity_weighted_anharmonic_linewidth_percent_of_frequency": 6.2, "that_linewidth_without_four_phonon_scattering_percent": 3.1, "cubic_forces_at_classical_thermal_displacements_percent_of_harmonic": 30, "four_phonon_percent_of_heat_carrying_phonons_scattering": 28, "tunnelling_percent_of_conductivity": 13}, "structure": {"cell": {"a": 4.182, "c": 23.038}, "sites": [["Tl", "3a", 0, 0, 0], ["Gd", "3b", 0, 0, 0.5], ["Se", "6c", 0, 0, 0.236]], "relaxed_in": "r²SCAN+rVV10", "starting_structure": "a calculated one from the Materials Project"}, "ground_state": {"method": "r²SCAN+rVV10", "program": "dft", "energy_above_hull_meV_per_atom": 0, "magnetic_order": "antiferromagnetic"}, "notes_on_the_results": {"notes": ["The forces are those of the antiferromagnetic state that was calculated, at 0 K. Its spins then have less symmetry than the crystal, so the fit averages the force constants over their domains, and misses the harmonic forces by 1.5%. Heat that the spins carry is left out, and so is their scattering of phonons. That scattering would lower the lattice's part, above all where the spins are disordered. In our test at 300 K, MnF₂, MnO and MnTe, and NiO and Fe₂O₃ with a U, came out at 0.7 to 1.4 times their measured conductivities, but Cr₂O₃ at 3.4 times.", "The conductivity would be 50% higher without four-phonon scattering, and 1% lower in the relaxation-time approximation.", "Our own correction for the longest sound waves, which phono3py's mesh samples poorly, gives 7% of the conductivity.", "The grains' walls are taken to scatter every phonon. The conductivity in grains includes 0.10 W/(m K) of tunnelling, which was calculated again with the walls' scattering added to the modes' widths. The values by axis within one grain include tunnelling.", "Tunnelling isn't calculated again for the mean values without four-phonon scattering and with one isotope of each element, but is held at 0.10 W/(m K).", "By the fitted force constants, the lowest optical mode at Γ is 44 cm⁻¹, moving the atoms mostly perpendicular to c, with 60% of its kinetic energy on Tl, 25% on Gd and 15% on Se; and the lowest mode of the waves that double the cell, at q = (0, 0, 3/2), is 33 cm⁻¹, moving the atoms mostly perpendicular to c, with 99% of its kinetic energy on Tl. Under 40 cm⁻¹ the fit can be off by tens of cm⁻¹, and can hide a weak instability. A mode can be low because its atoms are heavy, so these shares needn't show which atom is held most loosely.", "At 600 K its phonons are strongly damped. Heat then also shifts their frequencies, which is left out, and can change the value by a third or more.", "A separate calculation of its harmonic spectrum, by frozen waves, found no imaginary mode at its own wavevectors.", "The remaining notes are on the crystal's structure and ground state.", "In rougher runs, whose k-points may differ, another magnetic order lies only 0.5 meV per Gd above the one that is given, and has a gap in r²SCAN+rVV10 that is about 0.5 eV wider."]}, "run_times": {"this_property": ["Drawing of randomly displaced supercells: 1 s on 4 vCPUs (AMD EPYC).", "r²SCAN+rVV10 single point, 82 runs (spin-polarised): from 14 s (24 atoms, 2×2×2 k-mesh) to 60 s (40 atoms, 12 k-points) on 16 vCPUs (AMD EPYC), summing to 36 min.", "PBEsol single point, 2 runs (8 atoms, spin-polarised): 9 s (48 k-points) and 24 s (192 k-points) on 4 vCPUs (AMD EPYC).", "PBEsol relaxation, 2 runs (8 atoms, spin-polarised): 9 s (80 k-points, 6 steps) and 11 s (200 k-points, 2 steps) on 16 vCPUs (AMD EPYC).", "PBEsol single point with band energies (8 atoms, 200 k-points, bands at 183 k-points, spin-polarised): 17 s on 16 vCPUs (AMD EPYC).", "PBEsol single point with band energies (8 atoms, 200 k-points, bands at 21 k-points, spin-polarised): 26 s on 4 vCPUs (AMD EPYC).", "PBEsol DFPT permittivity and Born charges with their ground state (8 atoms, 200 k-points, further k-points of its own for the field's response, spin-polarised): 69 s on 16 vCPUs (AMD EPYC).", "phono3py and FourPhonon, phonon Boltzmann transport with three-phonon scattering and randomly sampled four-phonon processes, after a fit of force constants to given forces (4 atoms, 3,969 three-phonon q-points): 3.2 min on 16 vCPUs (Intel Xeon).", "Together these used 11 vCPU-hours."]}}